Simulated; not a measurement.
{"formula": "Sc3AlN", "space_group": "Pm-3m", "property": "pair of antisites", "of": {"defect": "Al and Sc on each other's sites", "charge": 0}, "method": {"name": "r²SCAN supercell, relaxed in a fixed cell", "program": "dft", "known_error": "It wasn't checked against measurement; in our tests larger cells changed it by up to 0.52 eV, and may change it by more where the two atoms aren't neighbours or leave their sites."}, "notes": ["Those differ slightly, which adds to the error of any difference between the runs, and can by itself fail a check.", "Two nearby atoms of unlike elements, from among Al and Sc, were exchanged in a supercell of 50 atoms that repeats every 9.8 Å, and all atoms were relaxed in the fixed cell."], "structure": {"cell": {"a": 4.404}, "sites": [["Sc", "3c", 0, 0.5, 0.5], ["Al", "1a", 0, 0, 0], ["N", "1b", 0.5, 0.5, 0.5]], "relaxed_in": "r²SCAN", "starting_structure": "a calculated one, made by putting other elements into a structure from the Materials Project or the Crystallography Open Database and relaxing it with the learned potential PET-OMat"}, "values": {"energy_to_exchange_two_nearby_atoms_eV": 4.8}, "ground_state": {"method": "r²SCAN", "program": "dft", "energy_above_hull_meV_per_atom": 0, "magnetic_order": "none"}, "notes_on_the_results": {"notes": ["The pair is Al–Sc (3.11 Å), whose exchange takes 4.80 eV.", "The mean distance to the atoms that were nearest to each site goes from 3.11 to 3.12 Å with Sc on Al's site (11 Sc and 1 Al, which end at 3.00 to 3.20 Å) and from 2.20 to 2.15 Å with Al on Sc's site (2 N).", "The exchanged atoms' moments: Sc +0.6 μB, against +0.0 on its own site. Each is counted in a sphere whose size follows the atom's shortest bond, so part of a change can come from that. It has a moment of 2.23 μB.", "A learned potential (PET-OMat) gave DFT its first guess, and found no other low minimum by pushing the atoms around this pair, leaving aside any in which it goes back."]}, "run_times": {"this_property": ["The learned potential PET-OMat, relaxations of a supercell with an antisite pair (50 atoms, 1 defect position): 21 s on 16 vCPUs (AMD EPYC).", "r²SCAN relaxation in a fixed cell, 3 runs (50 atoms, 3×3×3 k-mesh): from 48 s (4 steps) to 4.1 min (spin-polarised, 5 steps) on 16 vCPUs (AMD EPYC), summing to 5.9 min.", "r²SCAN single point (50 atoms, 3×3×3 k-mesh, spin-polarised): 23 min on 4 vCPUs (Intel Xeon 6975P-C).", "r²SCAN single point, 2 runs (5 atoms): 11 s (270 k-points) and 23 s (1,800 k-points) on 4 vCPUs.", "r²SCAN single point (50 atoms, 180 k-points, spin-polarised): 11 min on 16 vCPUs (AMD EPYC).", "Together these used 6.1 vCPU-hours.", "Its runs, timed or not, include those on the perfect crystal."]}}